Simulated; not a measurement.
{"material": "P6/mmm YSi₂(10-10) on Fm-3m PaAs(100)", "family": "joints between two conductors", "design": {"substrate": "PaAs", "film": "YSi2 P6/mmm", "fit": 1}, "method": "One abrupt interface between two stoichiometric slabs in vacuum, at 0 K, with the film strained to the substrate. Indices are on the axes of each space group's standard setting. Each crystal was relaxed beforehand in r²SCAN+rVV10 in VASP. The learned potential PET-MAD ranked its faces and endings, and with D3 chose the arrangement, and but for magnetic metals and some other magnets set the film's thinning and inner displacements and each slab's far face, which DFT holds as they are. r²SCAN+rVV10 in our DFT code (PAW, 480 eV, dipole correction) relaxed up to 6 Å on each side of the interface, and the same atoms of each slab alone, for up to three pairs of endings. The values are those of the pair with the highest work of separation less the cost of its two cuts, which is the potential's less what the bare slabs gain in DFT.", "check_against_measurements": {"summary": "The works were compared with published values for 30 pairs. The 6 pairs of solid elements, whose values rest on estimated surface energies, were 0.27 J/m² off (root mean square), but the 24 of a metal on a carbide, nitride or boride, mostly measured as liquid drops and then raised by 28% (the median by which the solid metals' calculated surface energies exceed their liquids' measured surface tensions), were 1.3 J/m² too high on average, and their differences hardly beat predicting none (1.15 against 1.26 J/m²). The work functions of 41 faces, nearly all of elements, were 0.31 eV off, and 0.11 eV too low on average. Works between other compounds, and the distance, are unchecked. About a fifth of the library was added after this comparison: most of its magnets, ordered alloys and semimetals, every crystal of over 24 atoms, and those with Pr, Nd or a noble gas.", "properties": {"work of separation": {"bar": "missed, with an error in a change of 1.18 J/m², against a bar of 0.45 and 1.44 for predicting no change", "least_change_taken_as_resolved": "1.45 J/m²"}, "contact potential": {"bar": "missed, with an error in a change of 0.41 eV, against a bar of 0.30 and 0.82 for predicting no change", "least_change_taken_as_resolved": "0.45 eV"}}}, "warnings": ["Nothing tests how far the two crystals would react in time, or whether this interface could be grown. Other faces, endings or oxygen contents can give very different values."], "substrate": {"formula": "PaAs", "space_group": "Fm-3m", "lattice_lengths_A": [5.767, 5.767, 5.767], "face": "(100)", "cells_in_the_ending": 1, "outer_planes_before_relaxing": "PaAs, PaAs at 2.9 Å", "on_the_relaxed_bare_face": "each element's outermost atom lies at a depth of 0.0 Å for As and 0.4 Å for Pa", "bare_work_function_eV": 3.31}, "film": {"formula": "YSi2", "space_group": "P6/mmm", "lattice_lengths_A": [4.067, 4.067, 3.975], "face": "(10-10)", "cells_in_the_ending": 1, "outer_planes_before_relaxing": "Si, Y at 1.2 Å, Si at 2.3 Å", "on_the_relaxed_bare_face": "each element's outermost atom lies at a depth of 0.0 Å for Si and 1.1 Å for Y", "note": "The lattice lengths are the unstrained crystal's, and the bare levels the strained film's.", "bare_work_function_eV": 4.6}, "fit": "1 cell of YSi₂(10-10) on 1 of PaAs(100), with [1-210] along [011], in 16.6 Å² and 20 atoms; the film is strained by +2.6% and +0.3% in the plane and −0.9% along its normal", "values": {"work_of_separation_J_per_m2": 1.59, "shortest_distance_across_A": 2.74, "contact_potential_eV": 1.29}, "standard_errors": {}, "definitions": {"work_of_separation_J_per_m2": "The energy to part the interface into two relaxed slabs, with the film still strained.", "shortest_distance_across_A": "The shortest distance between an atom of the substrate and one of the film.", "contact_potential_eV": "The film's work function less the substrate's, on the bare faces that join."}, "search": ["the learned potential PET-MAD, with D3's dispersion, relaxed 32 placings, and has a work of separation of 1.68 J/m² for this one", "PaAs ends, before relaxing and in one cell of its face, in PaAs, PaAs at 2.9 Å", "YSi₂ ends, before relaxing and in one cell of its face, in Si, Y at 1.2 Å, Si at 2.3 Å"], "other_endings": [], "bonding": "shortest distance across 2.74 Å (Si–Pa, the film's atom first); contacts within 1.17 times their covalent radii and 0.7 Å of both atoms' shortest: Si–Pa 6.0 per nm² at 2.74 Å, Y–As 6.0 per nm² at 3.28 Å", "structure": {"cell_A": [[4.078, 0.0, 0.0], [0.0, 4.078, 0.0], [0.0, 0.0, 38.4]], "symbols": "Pa As Pa As Pa As Pa As Si Y Si Si Y Si Si Y Si Si Y Si", "substrate_atoms": 8, "positions_from_the_learned_potential_A": [[2.05, 2.02, 7.59], [0.0, 4.05, 7.22], [0.01, 4.08, 10.22], [2.05, 2.04, 10.33], [2.04, 2.05, 13.19], [4.07, 0.01, 13.06], [4.08, 0.02, 15.91], [2.03, 2.06, 16.15], [2.12, 0.06, 31.18], [0.09, 2.1, 30.1], [2.13, 0.07, 28.91], [0.09, 0.06, 27.73], [2.12, 2.1, 26.53], [0.09, 0.06, 25.42], [2.13, 0.07, 24.27], [0.09, 2.1, 23.15], [2.12, 0.06, 21.96], [0.09, 0.05, 20.86], [2.01, 2.06, 19.12], [4.05, 0.02, 18.63]], "relaxed_positions_A": [[2.05, 2.02, 7.59], [0.0, 4.05, 7.22], [0.01, 4.08, 10.22], [2.05, 2.04, 10.33], [2.05, 2.05, 13.19], [4.09, 0.01, 13.08], [4.1, 0.01, 15.94], [2.06, 2.05, 16.17], [2.07, 0.03, 31.12], [0.03, 2.07, 30.03], [2.08, 0.04, 28.84], [0.03, 0.03, 27.66], [2.07, 2.07, 26.47], [0.03, 0.03, 25.36], [2.07, 0.04, 24.2], [0.03, 2.07, 23.12], [2.07, 0.03, 21.92], [0.04, 0.04, 20.89], [2.07, 2.07, 19.45], [4.11, 0.03, 18.68]], "largest_force_eV_per_A": 0.065}, "run_times": ["structure search with the learned potential PET-MAD and D3 (20 atoms): 47 s on 16 vCPUs (Intel Xeon).", "r²SCAN+rVV10 relaxation of a slab in our DFT code, 2 runs (8 to 20 atoms): 29 to 136 s each on 16 vCPUs (AMD EPYC).", "r²SCAN+rVV10 single point of a slab in our DFT code, 2 runs (8 to 20 atoms): 36 to 80 s each on 16 vCPUs (Intel Xeon).", "r²SCAN+rVV10 relaxation of a slab in our DFT code (12 atoms): 18 s on 16 vCPUs (AMD EPYC).", "r²SCAN+rVV10 single point of a slab in our DFT code (12 atoms): 6 s on 16 vCPUs (AMD EPYC)."]}